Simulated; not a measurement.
{"formula": "KV3O6(SeO3)2", "space_group": "P6_3", "property": "band gap", "method": {"name": "HSE06, without phonons or spin–orbit coupling, but for the values that name the coupling", "program": "dft"}, "caution": "The crystal's structure or ground state is in some doubt; see the notes after the results.", "values": {"band_gap_eV": 4.09, "gap_type": "indirect", "valence_top_at": "H", "conduction_bottom_at": "A", "least_direct_gap_eV": 4.15, "least_direct_gap_at": "M", "band_gap_with_spin_orbit_eV": 4.08}, "structure": {"cell": {"a": 7.089, "c": 11.577}, "sites": [["K", "2b", "1/3", "2/3", -0.0445], ["V", "6c", 0.1225, 0.3336, 0.318], ["Se", "2a", 0, 0, 0.0982], ["Se", "2b", "1/3", "2/3", 0.5422], ["O", "6c", 0.0798, 0.5383, 0.2932], ["O", "6c", 0.1184, 0.8666, 0.1622], ["O", "6c", 0.1228, 0.8704, 0.8505], ["O", "6c", 0.198, 0.7825, 0.4795]], "relaxed_in": "r²SCAN", "starting_structure": "a measured one from the Crystallography Open Database"}, "ground_state": {"method": "r²SCAN", "program": "dft", "energy_above_hull_meV_per_atom": 0, "band_gap_eV": 2.88, "magnetic_order": "none"}, "notes_on_the_results": {"notes": ["The gap with spin–orbit coupling is HSE06's, less the 0.01 eV that the coupling takes from the gap in r²SCAN on this structure.", "The remaining notes are on the crystal's structure and ground state.", "The crystal's relaxation moved far from the starting structure."], "on_the_method": {"known_error": "In our tests on 35 oxides of early transition metals to which it gave over 4 eV, HSE06's gap was always wider than the measured one, mostly an edge of absorption, by 1.0 eV on average."}}, "run_times": {"this_property": ["HSE06 single point with band energies (36 atoms, 32 k-points, bands at 2 k-points): 76 s on 16 vCPUs (AMD EPYC).", "r²SCAN+SOC single point with band energies (36 atoms, 32 k-points, with a search for the band edges over many further k-points): 1.7 min on 16 vCPUs (AMD EPYC).", "Together these used 47 vCPU-minutes.", "Of these, the runs added for a study of the band edges with spin–orbit coupling (methods run: r²SCAN+SOC) used 27 vCPU-minutes.", "A calculation may also rest on runs that weren't added for it."]}}